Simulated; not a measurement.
{"formula": "Zr3NiRh2Ga3", "space_group": "P-62m", "property": "relaxed structure and formation energy", "method": {"name": "r²SCAN", "program": "dft", "known_error": "On alloys and other crystals with few anions or none in our tests, it missed measured formation enthalpies by 0.05 eV per atom and volumes by 1.5% on average. Its competing phases and elements may have used one too. Put on one zero, their energies agreed within 0.13 meV per atom in nine of ten, but about one magnetic run in fifty ended in another state."}, "notes": ["A learned potential took the relaxation's first steps, and DFT finished it. No distortion of lower symmetry was looked for, except any that an order of spins or orbitals brings, so the crystal may be unstable against one.", "The hull is built from a list of measured and predicted phases of these elements, in the same method. Most of those were relaxed by a learned potential and then loosely by DFT, which in a few left the potential's cell as it was.", "In our tests the cohesive energies of 22 transition metals missed by 0.4 eV per atom on average, and a compound carries its elements' errors in proportion.", "The states at the Fermi level are averaged over about 0.1 eV.", "Our list of phases has no other structure of this formula, so none was compared."], "values": {"formation_energy_eV_per_atom": -0.835, "energy_above_hull_meV_per_atom": 0, "cohesive_energy_eV_per_atom": 5.4, "band_gap_eV": 0.0, "states_at_fermi_level_per_eV_per_atom": 0.49, "unenhanced_sommerfeld_coefficient_mJ_per_K2_per_mol_of_atoms": 1.16, "density_g_per_cm3": 8.37, "volume_Å3_per_atom": 16.47, "magnetic_order": "none", "dimensions_of_bonding": 3, "is_polar": false, "nearest_neighbours_Å": {"Ni–Ga": 2.48, "Rh–Ga": 2.69, "Zr–Rh": 2.76}, "neighbours": {"Zr": "4 Rh at 2.76 Å, 1 Ni at 2.83 Å, 6 Ga (2 at 2.99 and 4 at 3.01 Å) and 2 Zr at 3.40 Å", "Ni": "6 Ga at 2.48 Å and 3 Zr at 2.83 Å", "Rh": "3 Ga at 2.69 Å and 6 Zr at 2.76 Å", "Ga": "2 Ni at 2.48 Å, 2 Rh at 2.69 Å and 6 Zr (2 at 2.99 and 4 at 3.01 Å)"}, "shortest_distances_of_other_pairs_Å": {"Ga–Ga": 3.13, "Ni–Ni": 3.4, "Rh–Rh": 3.4}, "lowest_mixture_of_other_formulas": [{"formula": "ZrRhGa", "space_group": "P-62m", "share_of_atoms": 0.667, "formation_energy_eV_per_atom": -0.9, "structure_is_from": "the Materials Project"}, {"formula": "ZrNiGa", "space_group": "P-62m", "share_of_atoms": 0.333, "formation_energy_eV_per_atom": -0.691, "structure_is_from": "the Materials Project"}], "energy_above_that_mixture_meV_per_atom": -5}, "structure": {"cell": {"a": 7.093, "c": 3.403}, "sites": [["Zr", "3f", 0.399, 0, 0], ["Ni", "1a", 0, 0, 0], ["Rh", "2d", "1/3", "2/3", 0.5], ["Ga", "3g", 0.7456, 0, 0.5]], "relaxed_in": "r²SCAN", "before_relaxation": {"source": "a calculated one from the Open Quantum Materials Database", "space_group": "P-62m", "cell": {"a": 7.159, "c": 3.413}, "sites": [["Zr", "3f", 0.3987, 0, 0], ["Ni", "1a", 0, 0, 0], ["Rh", "2d", "1/3", "2/3", 0.5], ["Ga", "3g", 0.7445, 0, 0.5]]}}, "notes_on_the_results": {"notes": ["The formation energy is relative to ω-Zr (lower in r²SCAN than its usual form), ferromagnetic fcc Ni, fcc Rh and α-Ga.", "The relaxed crystal is itself among the listed phases, one from OQMD.", "No lower state came from starting with parallel spins."]}, "run_times": {"relaxation_and_ground_state": ["The learned potential PET-OMat, first guess at the structure, which DFT may not use (9 atoms): 10 s on 4 vCPUs (AMD EPYC).", "r²SCAN single point, 5 runs (9 atoms): from 12 s (250 k-points, light settings) to 22 s (735 k-points) on 4 vCPUs (AMD EPYC), summing to 93 s.", "r²SCAN relaxation (9 atoms, 297 k-points, 6 steps): 26 s on 4 vCPUs (AMD EPYC).", "r²SCAN relaxation (9 atoms, 735 k-points, 5 steps): 16 s on 16 vCPUs (AMD EPYC).", "r²SCAN single point with band energies (9 atoms, 432 k-points, bands at 158 k-points): 15 s on 16 vCPUs (AMD EPYC).", "Together these used 17 vCPU-minutes."]}}